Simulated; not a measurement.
{"formula": "K5AgSb2", "space_group": "R-3m", "property": "band gap", "method": {"name": "HSE06, without phonons or spin–orbit coupling, but for the values that name the coupling", "program": "dft", "known_error": "In our tests on 80 compounds of Cu or Ag, HSE06 missed the measured gap by 0.35 eV on average, and was usually too narrow."}, "notes": ["The change that spin–orbit coupling makes to the gap is from HSE06 made self-consistent with it.", "Coordinates of k are in the reciprocal axes of the conventional cell."], "structure": {"cell": {"a": 5.915, "c": 28.812}, "sites": [["K", "3a", 0, 0, 0], ["K", "6c", 0, 0, 0.131], ["K", "6c", 0, 0, 0.2833], ["Ag", "3b", 0, 0, 0.5], ["Sb", "6c", 0, 0, 0.4077]], "relaxed_in": "r²SCAN+rVV10", "starting_structure": "a calculated one from the Open Quantum Materials Database"}, "values": {"band_gap_eV": 1.44, "gap_type": "indirect", "valence_top_at": "zone-boundary point k = (0, 0, 1.5)", "conduction_bottom_at": "Γ", "least_direct_gap_eV": 1.61, "least_direct_gap_at": "Γ", "band_gap_with_spin_orbit_eV": 1.27, "least_direct_gap_with_spin_orbit_eV": 1.45}, "ground_state": {"method": "r²SCAN+rVV10", "program": "dft", "energy_above_hull_meV_per_atom": 0, "band_gap_eV": 1.3, "band_gap_with_spin_orbit_eV": 1.15, "magnetic_order": "none"}, "run_times": {"this_property": ["HSE06 single point with band energies, 2 runs (8 atoms): 6 s (16 k-points, bands at 1 k-point) and 16 s (64 k-points, bands at 2 k-points) on 16 vCPUs (AMD EPYC).", "HSE06+SOC single point with band energies (8 atoms, 16 k-points, bands at 1 k-point): 60 s on 16 vCPUs (Intel Xeon).", "Together these used 22 vCPU-minutes."]}}